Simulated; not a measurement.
{"formula": "BaTmFe4O7", "space_group": "P2_1", "property": "piezoelectric response", "method": {"name": "r²SCAN+U (U = 2.5 eV on Fe), from the Berry phases and stresses of strained cells, the Born charges and the vibrations at Γ, at 0 K, with those charges from Berry phases, and with the electronic permittivity in HSE06, in its magnetic order", "program": "our DFT code", "known_error": "In our tests of r²SCAN on three crystals like wurtzite, d₃₃ was 2 to 20% from the measured one, and a soft crystal's coefficients, or those whose electrons' and atoms' parts largely cancel, can be much further off; none of those tests used our PAW files with 4f in the core or was on a magnet."}, "notes": ["Perturbation theory here doesn't take r²SCAN with spin, so the electronic permittivity, on which k² and g rest in part, is HSE06's. In our tests HSE06's electronic permittivity was 5% below the measured one in MnO, and 7 to 25% below PBEsol+U's in four oxides.", "The coefficients are the independent ones of one domain, in Voigt's notation, with x along a and y in the plane of a and b. e is for a held strain, and d for a free crystal. Both change sign in the inverted crystal.", "The remaining notes are on the crystal's structure and ground state.", "Tm is calculated as trivalent, with its 4f electrons held in the core, so their moment and levels are left out. Its PAW file is pslibrary's, regenerated with an added f projector that was set by agreement with VASP.", "Tm's empty 4f level may really lie below the conduction band, and narrow the gap.", "In our tests on oxides, the gap in r²SCAN with a U missed measured ones by 0.5 eV on average, and was about as often too wide as too narrow.", "r²SCAN+U can choose the wrong magnetic order, or give one to a crystal that really has none.", "With a U, an order of the d orbitals can distort a crystal far more than it really does."], "caution": "The crystal's structure or ground state is in some doubt; see the notes after the results.", "structure": {"cell": {"a": 6.247, "b": 9.094, "c": 6.261, "beta": 90.95}, "sites": [["Ba", "2a", 0.2317, 0, 0.2645], ["Tm", "2a", 0.2453, 0.2525, 0.7506], ["Fe", "2a", 0.0084, 0.8734, 0.7674], ["Fe", "2a", 0.2473, 0.6267, 0.4969], ["Fe", "2a", 0.2834, 0.6305, 0.9736], ["Fe", "2a", 0.496, 0.8714, 0.7343], ["O", "2a", 0.0294, 0.2425, 0.4625], ["O", "2a", 0.0424, 0.7763, 0.0354], ["O", "2a", 0.2204, 0.494, 0.7417], ["O", "2a", 0.2376, 0.4955, 0.2337], ["O", "2a", 0.2434, 0.0024, 0.7219], ["O", "2a", 0.438, 0.2216, 0.0487], ["O", "2a", 0.4637, 0.7757, 0.4384]], "relaxed_in": "r²SCAN+U (U = 2.5 eV on Fe)", "starting_structure": "a calculated one from the Materials Project"}, "values": {"largest_longitudinal_e_C_per_m2": 0.85, "largest_longitudinal_d_pC_per_N": 9.6, "largest_shear_d_pC_per_N": 18.4, "size_of_hydrostatic_d_pC_per_N": 0.1, "largest_longitudinal_g_mV_m_per_N": 64.2, "largest_thickness_coupling_k2_percent": 2.8, "largest_shear_thickness_coupling_k2_percent": 8.5, "largest_clamped_film_e31f_C_per_m2": 0.97, "largest_harvesting_figure_GPa": 6.6, "e_C_per_m2": {"e14": -0.26, "e16": 0.62, "e21": 0.49, "e22": 0.04, "e23": -0.49, "e25": -0.45, "e34": -0.7, "e36": -0.43}, "d_pC_per_N": {"d14": -4.8, "d16": 12.6, "d21": 5.2, "d22": -0.2, "d23": -4.9, "d25": -12.3, "d34": -15.7, "d36": -9.8}, "elastic_constants_GPa": {"C11": 157, "C12": 111, "C13": 79.0, "C22": 185, "C23": 105, "C33": 172, "C44": 46.4, "C55": 33.1, "C66": 48.3, "C15": -6.7, "C25": -1.6, "C35": 2.5, "C46": -2.8}}, "ground_state": {"method": "r²SCAN+U", "program": "our DFT code", "energy_above_hull_meV_per_atom": 36, "magnetic_order_without_4f_moments": "ferrimagnetic", "kind_of_order_is_decided_in_this_method": false}, "notes_on_the_results": {"notes": ["The longitudinal e is largest in size along (x, y, z) = (0.23, 0.57, 0.79), at −0.85 C/m². Of that, +0.63 comes from the electrons with the atoms held, and −1.48 from the atoms' shifts.", "A plate's most nearly longitudinal thickness vibration has a coupling k² of up to 2.8%, with the plate's normal along (x, y, z) = (0.26, 0.56, 0.79). Along it, the static permittivity with the cell held is 15.6, and the stiffness against stretching is 182 GPa. A shear thickness vibration's k² is up to 8.5%, with the normal along (x, y, z) = (0.27, 0.00, 0.96). Its motion is along (x, y, z) = (0.00, 1.00, 0.00), with an e of 0.78 C/m² in size and a stiffness at zero field of 45.1 GPa. The static permittivity along that normal is 16.5.", "In a film that its substrate holds in the plane, the transverse coefficient e₃₁,f, which is the charge on its faces for a stretch in the plane, is up to 0.97 C/m² in size, with the film's normal along (x, y, z) = (0.25, 0.54, 0.80). With that normal, e₃₁,f is +0.97 C/m² for a stretch along (x, y, z) = (0.08, 0.82, −0.57), against +0.77 for one across that. Of the +0.97, −0.68 comes from the electrons with the atoms held, and +1.65 from the atoms' shifts. The harvesting figure e₃₁,f²/ε is up to 6.6 GPa, with the normal along (x, y, z) = (0.28, 0.55, 0.79), where the film's relative permittivity is 16.0.", "In size, the largest longitudinal d is 9.6 pC/N, along (x, y, z) = (0.24, 0.58, 0.78). The largest voltage coefficient g of a plate with electrodes on its faces, which is d over the free crystal's permittivity, both along its normal, is 64.2 mV m/N, along (x, y, z) = (0.27, 0.60, 0.75). The largest shear coefficient of any cut is 18.4 pC/N in size, with the field along (x, y, z) = (−0.52, 0.00, 0.85), and the shear in the plane normal to the field. The hydrostatic coefficient, which is the polarisation that an equal pressure on all sides gives, is 0.1 pC/N in size. For a field along the polar axis, in whichever sense gives the larger result, the least of the three principal strain coefficients is −7.8 pC/N.", "For comparison, the crystal was relaxed again and calculated wholly in PBEsol, with a U of 3.5 eV on Fe. Its volume there is 1.8% smaller. Its gap on the k-mesh is then 1.44 eV. That gives a largest longitudinal e of 0.75 C/m² and d of 8.4 pC/N. That relaxation, and any run in PBEsol with phonons or Berry phases, count in this record's times, but not in its values.", "The remaining notes are on the crystal's structure and ground state.", "The crystal's relaxation began in space group I-4 with 13 atoms in the primitive cell, and didn't keep that symmetry.", "The lowest calculated mixture of competing phases rests on the fitted energy of Fe, with which that metal's compounds are usually off by 0.1 eV for each of its atoms, and seldom by over 0.3. Alloys and other metal-rich compounds of Fe are left out in r²SCAN+U, and one of them might lower the mixture.", "The magnetic order is undecided, since the runs disagree on how the lowest states rank.", "Against the structure on which the magnetic orders were first compared, the lowest one's relaxation strains the crystal by up to 2.7% and shifts atoms by up to 0.19 Å."]}, "run_times": {"this_property": ["Our DFT code, r²SCAN+U finite-difference Γ-point phonons with their ground state (26 atoms, 36 k-points, spin-polarised): 2.0 h on 16 vCPUs (Intel Xeon).", "Our DFT code, r²SCAN+U single point with Berry-phase polarisation, 88 runs (26 atoms, spin-polarised): from 37 s (100 k-points) to 5.0 min (144 k-points) on 16 vCPUs, summing to 2.8 h.", "Our DFT code, HSE06 single point (26 atoms, 16 k-points, spin-polarised): 11 min on 16 vCPUs (Intel Xeon).", "Our DFT code, HSE06 DFPT permittivity and Born charges with their ground state (26 atoms, 16 k-points, spin-polarised): 1.9 h on 32 vCPUs (Intel Xeon).", "Our DFT code, PBEsol+U single point, 2 runs (26 atoms, 24 k-points, spin-polarised): 82 s to 2.6 min each on 4 vCPUs (Intel Xeon).", "Our DFT code, PBEsol+U single point (26 atoms, 108 k-points, spin-polarised): 85 s on 16 vCPUs (Intel Xeon).", "Our DFT code, PBEsol+U search for the lowest filling of the orbitals (26 atoms, 8 k-points, spin-polarised, light settings): 2.2 min on 4 vCPUs (Intel Xeon).", "Our DFT code, PBEsol+U relaxation (26 atoms, 24 k-points, spin-polarised, 8 steps): 3.7 min on 16 vCPUs (Intel Xeon).", "Our DFT code, PBEsol+U single point with band energies, 2 runs (26 atoms, 108 k-points, spin-polarised): 3.3 min (bands at 61 k-points) and 4.0 min (bands at 90 k-points) on 16 vCPUs (Intel Xeon).", "Our DFT code, PBEsol+U DFPT Γ-point phonons, permittivity and Born charges with their ground state (26 atoms, 54 k-points, 96-point k-mesh for the field's response in a reduced basis, spin-polarised): 4.8 h on 16 vCPUs (Intel Xeon).", "Our DFT code, PBEsol+U single point with Berry-phase polarisation, 9 runs (26 atoms, 144 k-points, spin-polarised): 5.2 to 18 min each on 16 vCPUs (Intel Xeon), summing to 82 min.", "Together these used 241 vCPU-hours."]}}